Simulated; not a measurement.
{"material": "amorphous SiO₂/largely crystalline HfO₂ with an oxide layer of 50% Lu and 50% P", "family": "dipole layers between amorphous silica and largely crystalline hafnia", "design": {"dopant": "P", "codopant": "Lu", "share": 50}, "added_cations_1e14_per_cm2": {"Lu": 3.63, "P": 3.63}, "method": "Learned potentials made this structure. NEP89 quenched the two films, and PET-MAD relaxed them, and then, with every mass set to 25 u, melted the middle of the stack at 5000 K, held it at 3200 K for 4.5 ps, cooled it to 1400 K in 9 ps and then to 100 K, and relaxed it. r²SCAN at 500 eV (PAW, Γ point, dipole correction) then relaxed it for up to 12 steps, towards 0.12 eV/Å. Atoms tagged 0 stayed where the potentials put them, and those tagged 2 moved as one body. The undoped stacks' and crystalline oxides' values were calculated beforehand in the DFT code, with the same PAW files. A threshold shift is the vacuum step of a blank, which is the same stack with a layer of HfO₂, less this stack's. In trials with P alone, no chain of bonds joined the silica to the hafnia in 3 of 16 cells. The shift of such a cell is that of two separate faces with the oxide between them, and not of a bonded gate stack.", "check_against_measurements": "This method missed its check: for six elements, differences between mean shifts were 0.32 V off, where 0.25 was allowed and predicting no change gives 0.44. That supports a large change's direction, and not its size. The other quantities are unchecked. No measured shift was compared for Lu. No measured shift was compared for P.", "limits": "There is no silicon channel, gate metal or fixed charge, and the layer was put at the interface by hand. The potentials have no explicit long-range electrostatics. PET-MAD's energies favour large dipoles more than r²SCAN's do, so it probably exaggerates differences between layers. The slab's free faces can set its gap. The melt's height is fixed by an assumed volume for each oxide, which the added thickness mostly repeats.", "note": "This is one small glass. Its step scatters from glass to glass by 0.6 to 1.2 V, depending on the layer, so only the mean of many is a prediction. A state's shares are as the DFT code divides it among the atoms, and another division would give other shares.", "zero_of_the_shifts": "The blank only adds HfO₂ to HfO₂, which should shift nothing, yet its vacuum step lies 0.26 ± 0.05 V from that of the stack with no layer, for an unknown cause. So the zero of these shifts is unsure by about that much, and those from the blank were mostly more negative than the measured ones.", "threshold_shift_of_all_cells_V": {"mean": -0.295, "standard_error": 0.094, "cells": 126, "mean_from_the_stack_with_no_layer": -0.034}, "r2SCAN": {"vacuum_step_hafnia_less_silica_eV": -1.158, "slab_gap_eV": 4.327, "highest_filled_state_shares": {"O": 0.87, "Si": 0.03, "Hf": 0.0, "Lu": 0.1, "P": 0.0}, "lowest_empty_state_shares": {"O": 0.41, "Si": 0.0, "Hf": 0.58, "Lu": 0.0, "P": 0.0}, "threshold_shift_V": 0.103, "largest_force_left_eV_per_angstrom": 0.117, "dopants": {"Lu": {"effective_coordination_number": 4.76, "oxygen_bond_angstrom": 2.178, "share_of_its_oxygens_on_Si": 0.53, "share_of_its_oxygens_on_Hf": 0.42}, "P": {"effective_coordination_number": 3.92, "oxygen_bond_angstrom": 1.54, "share_of_its_oxygens_on_Si": 0.0, "share_of_its_oxygens_on_Hf": 0.81}}, "Si_O_Si_bridges": 43, "oxygens_on_one_Si": 10, "O_O_bonds": 0}, "structure_from_the_learned_potentials": {"cell_angstrom": [10.5, 10.5, 30.0], "elements": "O Si O O O Si Si Si Si O O Si O O Si O O Si O O O Si O O O O O Si Si Si O O O O O Si O Si O Si O O O Si Si O O O Si Si O O Si O Si O O O O O O Si O O Si O O O O O O Si Hf O O Hf O Hf O Hf O O Hf O Hf O O O O O Hf Hf Hf O O Hf O O O Hf O Hf O Hf O O O O Hf Hf Hf Hf O Hf O O O Hf O O O O O Hf O Hf O O O O Hf O O O O Hf O O O O O Hf O O O O Lu Lu P O Lu O O O O O O O P Lu P O O O O O P O", "tags": "000101101000011110101101111000110100010111000001100111101000011001010111222211211122221111112221221122221111221112222112212122111112211121222211111111111111111111111111", "positions_angstrom": [[9.705, 2.914, 5.454], [5.353, 4.503, 6.864], [2.316, 9.972, 5.978], [6.06, 3.808, 10.886], [0.91, 6.389, 7.794], [9.321, 7.771, 12.366], [4.09, 1.224, 17.198], [0.956, 6.766, 6.195], [1.794, 7.229, 11.777], [6.154, 0.969, 8.06], [7.594, 1.298, 5.892], [10.492, 2.656, 8.604], [0.578, 3.699, 7.508], [7.213, 8.75, 10.045], [4.853, 2.663, 11.234], [1.571, 7.312, 10.162], [3.379, 0.197, 13.311], [9.18, 1.547, 6.23], [5.192, 10.074, 10.252], [6.654, 5.392, 6.485], [0.926, 3.657, 11.893], [2.315, 10.006, 12.259], [1.204, 1.643, 8.982], [2.138, 10.34, 10.62], [9.05, 9.351, 12.337], [5.462, 1.882, 12.468], [8.775, 4.141, 12.226], [7.882, 5.614, 7.49], [3.874, 9.891, 6.515], [2.011, 6.292, 8.98], [0.352, 7.358, 12.503], [6.513, 6.168, 10.27], [5.508, 2.968, 6.347], [2.43, 5.795, 12.136], [10.183, 0.298, 5.881], [0.75, 9.684, 6.444], [4.953, 0.424, 5.812], [7.67, 7.285, 9.775], [9.308, 1.839, 7.829], [2.235, 4.408, 11.318], [10.061, 10.384, 10.18], [3.52, 3.495, 11.59], [0.666, 5.363, 5.372], [6.073, 1.426, 6.494], [3.725, 6.947, 6.677], [9.153, 5.271, 6.646], [5.13, 4.514, 8.485], [2.134, 4.836, 9.72], [9.887, 3.2, 11.57], [10.303, 4.247, 6.187], [4.221, 5.457, 6.22], [9.834, 3.27, 9.933], [0.998, 0.087, 9.462], [7.626, 0.53, 11.062], [6.306, 4.676, 9.562], [3.804, 10.355, 8.079], [9.69, 1.664, 12.089], [2.442, 7.147, 5.741], [4.506, 8.368, 6.44], [0.769, 9.697, 8.077], [0.193, 8.203, 5.978], [6.542, 9.81, 11.093], [6.155, 9.399, 12.581], [7.91, 7.113, 8.141], [4.909, 0.551, 9.029], [2.741, 8.418, 12.262], [7.689, 4.542, 8.712], [4.522, 1.933, 9.816], [3.37, 6.848, 8.274], [0.96, 10.316, 13.044], [8.748, 6.969, 10.988], [9.183, 0.254, 11.48], [0.844, 6.562, 24.19], [0.836, 2.559, 22.622], [0.844, 5.085, 22.806], [4.342, 1.308, 24.202], [8.27, 6.239, 19.907], [3.73, 8.103, 17.184], [2.594, 5.411, 24.622], [1.212, 7.993, 20.262], [7.927, 9.288, 19.036], [7.938, 3.452, 18.626], [6.092, 3.971, 23.096], [6.094, 0.159, 24.628], [0.841, 1.304, 24.202], [7.84, 10.338, 22.808], [6.035, 8.86, 21.021], [6.059, 3.696, 21.027], [2.66, 9.182, 21.089], [4.316, 4.104, 19.217], [7.808, 7.989, 20.501], [4.557, 2.397, 20.414], [7.843, 6.56, 24.192], [4.339, 7.808, 22.614], [0.842, 10.34, 22.8], [9.686, 10.352, 19.07], [2.591, 2.601, 24.576], [7.838, 2.561, 22.616], [6.206, 5.292, 17.996], [8.485, 6.953, 15.735], [6.095, 7.851, 24.57], [7.842, 1.309, 24.2], [4.343, 10.336, 22.813], [2.592, 3.969, 23.1], [9.769, 8.892, 20.771], [1.768, 7.023, 16.889], [2.738, 8.403, 18.881], [9.956, 0.957, 15.329], [6.092, 9.222, 23.098], [9.592, 9.225, 23.086], [2.241, 5.035, 19.466], [0.587, 2.398, 20.453], [10.209, 8.093, 15.801], [4.343, 6.555, 24.197], [2.586, 7.854, 24.567], [9.585, 2.605, 24.578], [7.838, 7.81, 22.607], [9.417, 4.994, 18.927], [2.453, 3.501, 20.865], [9.594, 5.416, 24.62], [4.342, 5.084, 22.807], [9.205, 1.242, 20.422], [9.593, 7.856, 24.557], [6.704, 3.617, 16.86], [4.339, 2.557, 22.617], [2.591, 9.222, 23.092], [6.178, 1.324, 20.096], [0.93, 0.756, 19.424], [0.551, 6.203, 19.487], [7.296, 8.243, 16.357], [4.263, 8.054, 20.363], [9.594, 0.161, 24.618], [6.093, 5.409, 24.62], [9.519, 3.768, 20.904], [2.696, 6.541, 20.71], [7.677, 2.591, 20.465], [2.588, 0.159, 24.621], [5.234, 8.366, 18.486], [7.842, 5.088, 22.805], [0.845, 7.81, 22.604], [6.089, 2.602, 24.571], [9.591, 3.973, 23.101], [0.714, 3.729, 18.91], [9.127, 5.682, 17.114], [5.607, 1.968, 17.06], [3.765, 1.446, 18.785], [7.258, 5.475, 12.453], [6.619, 9.832, 17.463], [0.859, 8.235, 16.79], [3.77, 6.083, 18.211], [1.551, 0.534, 14.94], [8.452, 7.009, 13.537], [0.248, 8.668, 18.185], [7.356, 0.421, 15.293], [2.994, 1.609, 16.1], [7.008, 5.469, 15.408], [5.001, 4.276, 15.739], [1.849, 9.343, 16.294], [5.036, 5.468, 18.909], [5.438, 0.361, 13.827], [5.423, 5.604, 15.088], [4.744, 6.837, 15.702], [5.38, 6.259, 20.16], [8.62, 0.654, 17.405], [4.52, 10.124, 16.738], [5.423, 5.598, 13.56], [8.571, 1.168, 15.898], [8.208, 2.676, 15.893]]}, "structure_after_r2SCAN": {"cell_angstrom": [10.5, 10.5, 30.0], "elements": "O Si O O O Si Si Si Si O O Si O O Si O O Si O O O Si O O O O O Si Si Si O O O O O Si O Si O Si O O O Si Si O O O Si Si O O Si O Si O O O O O O Si O O Si O O O O O O Si Hf O O Hf O Hf O Hf O O Hf O Hf O O O O O Hf Hf Hf O O Hf O O O Hf O Hf O Hf O O O O Hf Hf Hf Hf O Hf O O O Hf O O O O O Hf O Hf O O O O Hf O O O O Hf O O O O O Hf O O O O Lu Lu P O Lu O O O O O O O P Lu P O O O O O P O", "tags": "000101101000011110101101111000110100010111000001100111101000011001010111222211211122221111112221221122221111221112222112212122111112211121222211111111111111111111111111", "positions_angstrom": [[9.705, 2.914, 5.454], [5.353, 4.503, 6.864], [2.316, 9.972, 5.978], [6.062, 3.797, 10.862], [0.91, 6.389, 7.794], [9.346, 7.751, 12.179], [3.973, 1.38, 16.649], [0.956, 6.766, 6.195], [1.786, 7.199, 11.774], [6.154, 0.969, 8.06], [7.594, 1.298, 5.892], [10.492, 2.656, 8.604], [0.578, 3.699, 7.508], [7.17, 8.709, 10.071], [4.845, 2.665, 11.21], [1.568, 7.299, 10.164], [3.26, 0.288, 13.081], [9.18, 1.547, 6.23], [5.192, 10.088, 10.255], [6.654, 5.392, 6.485], [0.94, 3.596, 11.876], [2.291, 9.958, 12.071], [1.204, 1.643, 8.982], [2.202, 10.251, 10.451], [9.022, 9.317, 12.26], [5.461, 1.91, 12.453], [8.804, 4.164, 12.19], [7.882, 5.614, 7.49], [3.874, 9.891, 6.515], [2.011, 6.292, 8.98], [0.352, 7.344, 12.505], [6.584, 6.156, 10.289], [5.508, 2.968, 6.347], [2.39, 5.761, 12.145], [10.183, 0.298, 5.881], [0.75, 9.684, 6.444], [4.953, 0.424, 5.812], [7.713, 7.288, 9.751], [9.308, 1.839, 7.829], [2.229, 4.39, 11.302], [10.061, 10.408, 10.144], [3.515, 3.487, 11.571], [0.666, 5.363, 5.372], [6.073, 1.426, 6.494], [3.725, 6.947, 6.677], [9.153, 5.271, 6.646], [5.13, 4.514, 8.485], [2.131, 4.832, 9.711], [9.889, 3.198, 11.542], [10.303, 4.247, 6.187], [4.221, 5.457, 6.22], [9.834, 3.294, 9.913], [0.992, 0.086, 9.421], [7.628, 0.512, 11.043], [6.313, 4.683, 9.554], [3.804, 10.355, 8.079], [9.655, 1.676, 12.064], [2.442, 7.147, 5.741], [4.506, 8.368, 6.44], [0.769, 9.697, 8.077], [0.193, 8.203, 5.978], [6.538, 9.801, 11.095], [6.107, 9.383, 12.566], [7.91, 7.113, 8.141], [4.909, 0.551, 9.029], [2.747, 8.392, 12.238], [7.689, 4.542, 8.712], [4.508, 1.936, 9.798], [3.37, 6.848, 8.274], [0.868, 10.274, 12.724], [8.973, 7.021, 10.735], [9.195, 0.243, 11.458], [0.676, 6.623, 23.589], [0.667, 2.621, 22.021], [0.676, 5.146, 22.206], [4.174, 1.369, 23.602], [8.151, 6.318, 19.339], [3.53, 8.241, 16.604], [2.425, 5.472, 24.022], [1.029, 8.019, 19.696], [7.8, 9.35, 18.47], [7.756, 3.53, 18.067], [5.923, 4.032, 22.495], [5.926, 0.22, 24.028], [0.672, 1.366, 23.601], [7.672, 10.399, 22.207], [5.862, 8.94, 20.427], [5.917, 3.759, 20.426], [2.475, 9.241, 20.492], [4.204, 4.188, 18.6], [7.631, 8.05, 19.922], [4.415, 2.487, 19.834], [7.674, 6.622, 23.592], [4.17, 7.87, 22.014], [0.674, 10.401, 22.2], [9.552, 10.425, 18.566], [2.422, 2.662, 23.976], [7.669, 2.622, 22.016], [6.086, 5.453, 17.431], [8.265, 7.078, 15.318], [5.926, 7.912, 23.969], [7.673, 1.37, 23.6], [4.175, 10.397, 22.213], [2.424, 4.03, 22.5], [9.597, 8.952, 20.218], [1.592, 7.159, 16.261], [2.549, 8.434, 18.306], [9.839, 1.092, 14.917], [5.923, 9.284, 22.497], [9.423, 9.286, 22.486], [2.106, 5.101, 18.846], [0.453, 2.474, 19.857], [9.97, 8.238, 15.342], [4.174, 6.617, 23.597], [2.417, 7.915, 23.967], [9.416, 2.666, 23.978], [7.669, 7.872, 22.007], [9.273, 5.044, 18.381], [2.32, 3.569, 20.258], [9.425, 5.477, 24.02], [4.173, 5.146, 22.206], [9.087, 1.311, 19.913], [9.424, 7.917, 23.957], [6.58, 3.756, 16.334], [4.17, 2.618, 22.016], [2.422, 9.283, 22.492], [6.034, 1.387, 19.48], [0.799, 0.844, 18.833], [0.41, 6.256, 18.85], [7.035, 8.341, 15.915], [4.082, 8.132, 19.779], [9.425, 0.222, 24.017], [5.924, 5.47, 24.02], [9.361, 3.848, 20.3], [2.521, 6.575, 20.125], [7.528, 2.628, 19.885], [2.419, 0.22, 24.02], [5.011, 8.55, 17.919], [7.673, 5.149, 22.204], [0.676, 7.871, 22.003], [5.921, 2.663, 23.971], [9.422, 4.034, 22.501], [0.572, 3.788, 18.308], [8.878, 5.683, 16.566], [5.501, 2.077, 16.509], [3.639, 1.501, 18.231], [7.154, 5.331, 12.446], [6.455, 9.994, 17.004], [0.677, 8.368, 16.257], [3.627, 6.191, 17.636], [1.431, 0.768, 14.507], [8.347, 6.994, 13.232], [0.092, 8.747, 17.678], [7.291, 0.479, 14.935], [2.865, 1.87, 15.628], [6.779, 5.543, 14.813], [4.761, 4.393, 15.34], [1.651, 9.51, 15.807], [4.893, 5.576, 18.323], [5.293, 0.34, 13.769], [5.135, 5.68, 14.604], [4.533, 6.958, 15.188], [5.231, 6.358, 19.578], [8.512, 0.867, 16.999], [4.385, 10.3, 16.067], [5.078, 5.614, 13.093], [8.465, 1.31, 15.482], [8.066, 2.802, 15.36]]}, "run_times": ["melt and quench of 2 cells with the learned potential PET-MAD, 64 runs (168 atoms): 2,691 to 5,800 s each on 4 vCPUs (AMD EPYC, Intel Xeon).", "r²SCAN relaxation, 128 runs (168 atoms): 142 to 1,393 s each on 16 vCPUs (AMD EPYC, Intel Xeon).", "HSE06 single point, 4 runs (168 atoms): 432 to 876 s each on 16 vCPUs (AMD EPYC, Intel Xeon)."]}